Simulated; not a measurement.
{"formula": "C10H15ClCuN2O2S", "space_group": "P-1", "property": "effective masses", "method": {"name": "r²SCAN+rVV10 without spin–orbit coupling or phonons, as the bare bands' conductivity masses, averaged over each edge's carriers at 300 K", "program": "The DFT code and BoltzTraP2 26.3.1"}, "notes": ["A carrier's mass is the harmonic mean over directions.", "The distance to the next band is the least at one k-point, among the states within 0.1 eV of the edge.", "The moments are held in their order, which a real crystal may have lost at 300 K. Another order, even of nearly the same energy, can halve or double a heavy mass.", "Values are capped at 50 mₑ. A heavier mass is only rough, and the interpolation's noise can make it far too light.", "Coordinates of k are in the reciprocal axes of the conventional cell.", "The remaining notes are on the crystal's structure and ground state.", "r²SCAN binds monovalent Cu in oxides too weakly against divalent Cu and the metal, by about 0.1 eV for each Cu atom in our test against measurement. So it makes Cu₂O unstable against CuO and Cu, though the real one is stable. r²SCAN binds monovalent Cu in halides too weakly against divalent Cu and the metal, by 0.3 to 0.5 eV for each Cu atom in our tests against measurement. So it makes the real CuCl, CuBr and CuI unstable, and halides with less Cu too stable.", "Without a U, the gap in r²SCAN+rVV10 of a compound with moments on an open d shell can be several times too narrow.", "r²SCAN+rVV10 can choose the wrong magnetic order, or give one to a crystal that really has none."], "caution": "Some of these results are doubtful; see the notes after them.", "structure": {"cell": {"a": 7.223, "b": 8.128, "c": 10.692, "alpha": 78.23, "beta": 79.58, "gamma": 85.42}, "sites": [["N", "2i", 0.2064, 0.1412, 0.1301], ["N", "2i", 0.2469, 0.0053, 0.3664], ["H", "2i", 0.1157, 0.0152, 0.6606], ["H", "2i", 0.1219, 0.3548, 0.0101], ["H", "2i", 0.1596, 0.2212, 0.8175], ["H", "2i", 0.2152, 0.7779, 0.3073], ["H", "2i", 0.2303, 0.4578, 0.6156], ["H", "2i", 0.258, 0.5341, 0.4463], ["H", "2i", 0.2503, 0.5745, 0.8173], ["H", "2i", 0.2795, 0.9153, 0.8406], ["H", "2i", 0.3363, 0.7623, 0.0566], ["H", "2i", 0.3428, 0.1002, 0.6147], ["H", "2i", 0.4179, 0.3708, 0.5082], ["H", "2i", 0.4458, 0.8462, 0.2714], ["H", "2i", 0.4293, 0.757, 0.6667], ["H", "2i", 0.4304, 0.5455, 0.9144], ["H", "2i", 0.4652, 0.4599, 0.7719], ["Cu", "2i", 0.1956, 0.2375, 0.2904], ["C", "2i", 0.1708, 0.2246, 0.0145], ["C", "2i", 0.1937, 0.1483, 0.9079], ["C", "2i", 0.218, 0.0746, 0.5789], ["C", "2i", 0.256, 0.9803, 0.9215], ["C", "2i", 0.2643, 0.978, 0.1445], ["C", "2i", 0.2743, 0.9523, 0.4869], ["C", "2i", 0.274, 0.4235, 0.521], ["C", "2i", 0.2912, 0.8941, 0.0413], ["C", "2i", 0.2975, 0.8915, 0.2768], ["C", "2i", 0.4028, 0.5672, 0.8152], ["O", "2i", 0.3423, 0.8096, 0.5305], ["O", "2i", 0.4849, 0.7202, 0.7466], ["S", "2i", 0.1155, 0.2726, 0.5028], ["Cl", "2i", 0.1101, 0.5037, 0.2095]], "relaxed_in": "r²SCAN+rVV10", "starting_structure": "a measured one from the Crystallography Open Database"}, "values": {"electron_mass_mₑ": "over 50", "electron_masses_by_direction_mₑ": {"at 12° from c": 30, "at 12° from the normal to the ac plane": "over 50", "normal to the bc plane": "over 50"}, "electron_density_of_states_mass_mₑ": 15, "effective_density_of_conduction_states_at_300_K_per_cm3": 1.5e+21, "conduction_bottom_at": "zone-boundary point k = (0, 0.5, 0)", "distance_to_the_next_conduction_band_of_its_spin_eV": 1.31, "hole_mass_mₑ": "over 50", "hole_masses_by_direction_mₑ": {"at 22° from [011]": 31, "at 6° from [01−1]": 39, "normal to the bc plane": "over 50"}, "hole_density_of_states_mass_mₑ": 14, "effective_density_of_valence_states_at_300_K_per_cm3": 1.3e+21, "valence_top_at": "zone-boundary point k = (0, 0, 0.5)", "distance_to_the_next_valence_band_of_its_spin_eV": 0.62}, "ground_state": {"method": "r²SCAN+rVV10", "program": "dft", "energy_above_hull_meV_per_atom": 196, "magnetic_order": "antiferromagnetic", "kind_of_order_is_decided_in_this_method": false}, "notes_on_the_results": {"notes": ["Electrons, whose edge lies at the zone-boundary point k = (0, 0.5, 0): 29.9 mₑ at 12° from c, 59 at 12° from the normal to the ac plane and 2000 normal to the bc plane, with a harmonic mean of 59. Their density-of-states mass, with all bands and valleys, is 15.4 mₑ. At the edge's own wavevector, the next band of its spin lies 1.36 eV higher. Among the states within 0.1 eV of the edge, that vertical distance falls to about 1.31 eV.", "Holes, whose edge lies at the zone-boundary point k = (0, 0, 0.5): 31.2 mₑ at 22° from [011], 39.0 at 6° from [01−1] and 2500 normal to the bc plane, with a harmonic mean of 52. Their density-of-states mass, with all bands and valleys, is 14.0 mₑ. At the edge's own wavevector, the next band of its spin lies 0.64 eV lower. Among the states within 0.1 eV of the edge, that vertical distance falls to about 0.62 eV.", "HSE06 puts the valence top at zone-boundary point k = (0.5, 0, 0.5), so the holes' masses may differ from these.", "The gap of these bands, 1.40 eV, is well under HSE06's, 3.21, but HSE06 can overstate the gaps of such compounds, so either may be the nearer.", "The remaining notes are on the crystal's structure and ground state.", "The magnetic order is undecided, since the lowest states are too close to rank with confidence.", "The gap depends on the order: in r²SCAN+rVV10 and on the same k-points, another state, with a net moment of 1.0 μB per formula unit, has a gap that is 0.07 eV narrower."], "on_the_method": {"known_error": "We have no test on magnets or on crystals of molecules or on bands as narrow as its electrons' and holes', whose masses depend strongly on the functional, and whose real carriers often hop as small polarons."}}, "run_times": {"this_property": ["r²SCAN+rVV10 single point with band energies, 4 runs (64 atoms, 72 k-points, spin-polarised): from 73 s (bands at 40 k-points) to 5.6 min (bands at 320 k-points) on 16 vCPUs, summing to 15 min.", "BoltzTraP2, band interpolation and Boltzmann transport (64 atoms, 4 bands, 46 irreducible k-points): 3 s on 4 vCPUs (AMD EPYC).", "Together these used 4.0 vCPU-hours."]}}